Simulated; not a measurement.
{"formula": "Ti4CuZn3", "space_group": "P4/mmm", "property": "magnetic ordering temperature, exchange couplings and magnons", "method": {"name": "r²SCAN linear response, with a classical Monte Carlo", "program": "The DFT code and UppASD 6.0.2"}, "notes": ["These values belong to the calculated collinear order, which may well not be the real one, and another order would have others.", "The spins are turned slightly, with all the electrons free to relax, and the energy is mapped on E = −Σ J e·e over pairs of unit vectors, so a positive J favours parallel spins.", "The model leaves out anisotropy, which can hold a collinear order against a small gain.", "The Curie–Weiss temperature is much rougher than an ordering temperature, and can have the wrong sign where couplings compete.", "A coupling's neighbours are the number of such pairs that an atom of its first site has, on average.", "The remaining notes are on the crystal's structure and ground state.", "r²SCAN can give a metal moments that are too large, or that the real one lacks, and can choose the wrong order."], "caution": "Some of these results are doubtful; see the notes after them.", "values": {"neel_temperature_K": null, "mean_field_temperature_K": null, "curie_weiss_temperature_K": 265, "model_keeps_the_order": false, "magnon_bandwidth_meV": null, "mean_spins_with_what_they_induce_μB": {"Ti": 0.93}, "chief_couplings": [{"pair": "Ti–Ti", "distance_Å": 2.8, "neighbours": 4, "spins": "parallel", "J_meV": 22.2}, {"pair": "Ti–Ti", "distance_Å": 3.78, "neighbours": 1, "spins": "opposed", "J_meV": 6.7}, {"pair": "Ti–Ti", "distance_Å": 3.89, "neighbours": 1, "spins": "opposed", "J_meV": 2.2}, {"pair": "Ti–Ti", "distance_Å": 3.97, "neighbours": 4, "spins": "parallel", "J_meV": -4.5}, {"pair": "Ti–Ti", "distance_Å": 4.7, "neighbours": 4, "spins": "opposed", "J_meV": -4.1}, {"pair": "Ti–Ti", "distance_Å": 4.79, "neighbours": 4, "spins": "opposed", "J_meV": -3.2}, {"pair": "Ti–Ti", "distance_Å": 5.48, "neighbours": 2, "spins": "opposed", "J_meV": 2.0}, {"pair": "Ti–Ti", "distance_Å": 5.48, "neighbours": 2, "spins": "opposed", "J_meV": 0.8}]}, "structure": {"cell": {"a": 3.967, "c": 7.665}, "sites": [["Ti", "4i", 0, 0.5, 0.2463], ["Cu", "1a", 0, 0, 0], ["Zn", "1b", 0, 0, 0.5], ["Zn", "1c", 0.5, 0.5, 0], ["Zn", "1d", 0.5, 0.5, 0.5]], "relaxed_in": "r²SCAN", "starting_structure": "a calculated one from the Alexandria database"}, "ground_state": {"method": "r²SCAN", "program": "dft", "energy_above_hull_meV_per_atom": 20, "magnetic_order": "antiferromagnetic", "kind_of_order_is_decided_in_this_method": false}, "notes_on_the_results": {"notes": ["In this calculation it is a metal.", "All of one atom's couplings add up to: Ti +79.8 meV. In such a sum each counts as positive where it favours this order. The model fades them out between 12 and 24 Å, and each sum is of the faded ones, though the chief couplings are given whole. In the model, parallel spins lie 5.7 meV per spin above this order, with the structure held.", "Cooled in UppASD, the model ends in another collinear order, 1.5 meV per spin below this order. That gain is 3.7% of the cooled state's energy. In that state the Ti–Ti pairs at 3.78 Å that are opposed in this order have a mean cosine of +1.00, and the Ti–Ti pairs at 4.70 Å that are opposed in this order have a mean cosine of +1.00.", "In a classical Monte Carlo (UppASD) the cooled state orders at 188 K, against 320 K in mean field. Since that state isn't the collinear order that was calculated, neither of its temperatures is given as a value. Couplings from small turns may not hold so far from the calculated order, so they suggest only that turning some spins would lower it. Moments this small change their size as they turn, which the model leaves out, so the temperatures may be wrong by a factor of two or more.", "The response is on a k-mesh of 1,183 points, with a smearing of 0.1 eV.", "A metal's distant couplings converge slowly. In our test on 142 metals of up to 16 atoms, by the force theorem, a k-mesh 1.5 times as fine, with the couplings faded out by 36 Å, changed the mean-field temperature by a median 1%. It changed those stiffnesses and magnon speeds that we would give as values by a median 3%, and one in ten by over 14%, and it reversed the order's stability against small turns in 9 of the metals.", "The remaining notes are on the crystal's structure and ground state.", "The crystal's relaxation moved far from the starting structure.", "The magnetic order is undecided, since the lowest states are too close to rank with confidence."]}, "run_times": {"this_property": ["r²SCAN single point (8 atoms, 128 k-points, spin-polarised, light settings): 11 s on 4 vCPUs (AMD EPYC).", "r²SCAN single point with exchange couplings (8 atoms, 1,183 k-points, spin-polarised): 15 min on 16 vCPUs (Intel Xeon).", "UppASD, classical Heisenberg Monte Carlo temperature scan with the model's ground state (4 spins and 3,896 couplings per cell, supercells of some thousands of spins): 13 min on 4 vCPUs (Intel Xeon).", "Together these used 4.8 vCPU-hours."]}}